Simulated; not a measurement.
{"formula": "RbMgH2F", "space_group": "P4/mmm", "property": "band gap", "method": {"name": "HSE06, without phonons or spin–orbit coupling, but for the values that name the coupling", "program": "dft", "known_error": "In our tests on 150 semiconductors to which it gave 1 to 4 eV, HSE06 missed the measured gap by 0.3 eV on average, and was up to about 1 eV too narrow in ionic ones."}, "structure": {"cell": {"a": 4.078, "c": 4.098}, "sites": [["Rb", "1a", 0, 0, 0], ["Mg", "1d", 0.5, 0.5, 0.5], ["H", "2e", 0, 0.5, 0.5], ["F", "1c", 0.5, 0.5, 0]], "relaxed_in": "r²SCAN", "starting_structure": "a calculated one from the Alexandria database"}, "values": {"band_gap_eV": 3.85, "gap_type": "indirect", "valence_top_at": "Z", "conduction_bottom_at": "M", "least_direct_gap_eV": 5.12, "least_direct_gap_at": "M", "band_gap_with_spin_orbit_eV": 3.85}, "ground_state": {"method": "r²SCAN", "program": "dft", "energy_above_hull_meV_per_atom": 25, "band_gap_eV": 3.39, "magnetic_order": "none"}, "notes_on_the_results": {"notes": ["Spin–orbit coupling doesn't change the gap in r²SCAN on this structure, and so is taken not to change HSE06's."]}, "run_times": {"this_property": ["HSE06 single point with band energies (5 atoms, 5×5×5 k-mesh, bands at 2 k-points): 7 s on 16 vCPUs (Intel Xeon).", "r²SCAN+SOC single point with band energies (5 atoms, 128 k-points, with a search for the band edges over many further k-points): 9 s on 4 vCPUs (Intel Xeon).", "Together these used 2.5 vCPU-minutes.", "Of these, the runs added for a study of the band edges with spin–orbit coupling (methods run: r²SCAN+SOC) used 36 vCPU-seconds.", "A calculation may also rest on runs that weren't added for it."]}}